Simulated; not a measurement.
{"material": "amorphous Ba₀.₇Si₀.₃O₀.₉₅N₀.₂₄ on GaN", "family": "amorphous insulators on GaN and silicon carbide", "design": {"channel": "GaN", "host": "Ba", "guest": "Si", "share": 0.3, "nitrogen": 0.2}, "what": "one cell of amorphous Ba₀.₇Si₀.₃O₀.₉₅N₀.₂₄", "formula": "Ba30N10O41Si13", "method": "Quenched from the melt with the learned potential PET-MAD, which also gave the vibrations, and relaxed with its cell in r²SCAN (our DFT code). The gap with vibrations is from one snapshot, so its difference from the gap at rest is noisy. A gap is at Γ. It passes over one filled level for every 20 anions, and up to as many empty ones that are spread over fewer than ten atoms. The optical permittivity is from r²SCAN in VASP.", "check_against_measurements": {"summary": "Barriers for holes were compared with 18 photoemission values from three groups, mostly of simple oxides on GaN. A change of insulator within one group's values was 0.63 eV off, against 1.03 eV for predicting no change, but among the metal oxides alone it was hardly better than predicting no change. Barriers for electrons failed the same check (1.6 eV off, no better than no change), and oxynitrides, the interface's own dipole and the other properties are unchecked.", "properties": {"barrier for holes": {"bar": "missed, with an error in a change of 0.63 eV, where 0.5 was allowed and predicting no change gives 1.03", "least_change_taken_as_resolved": "0.65 eV"}}, "failed": {"barrier for electrons": "an error in a change of 1.63 eV, against a bar of 0.50 and 1.60 for predicting no change"}}, "known_limit": "Against 12 measured cases on GaN and SiC, ten of this method's conduction edges were within about 0.8 eV, as often high as low. MgO's was about 3 eV too low, and that of an oxide of Al and Ti 1.5 eV too high. So a change in the barrier for electrons between insulators was no better than predicting none.", "caveats": ["By our own rule, a cell is partly crystallised if its cations' strongest Bragg peak is over half a perfect crystal's. Glassy ones have 0.15 to 0.4 of it, and some lie between.", "The hybrid's gaps of these glasses can miss those of real films by about 2 eV either way. Silica's is 9.9 eV against a measured 8.9 (Afanas'ev and Stesmans, 2000), and MgO's barriers on GaN are 2.3 eV for holes and 0.1 for electrons, against a measured 1.2 and 2.8 (Supardan and colleagues, 2019)."], "quench_ps": 13.8, "partly_crystallised": false, "gap_ev": {"r2scan": 2.117, "hse06": 2.834, "dielectric_dependent_pbe0": 3.824, "dielectric_dependent_pbe0_with_vibrations": 3.48}, "cations": {"Ba": {"anions_around": 5.633, "median_bond_angstrom": 2.734}, "Si": {"anions_around": 4.0, "median_bond_angstrom": 1.663}}, "largest_force_left_ev_angstrom": 0.022, "structure_from_learned_potential": {"lattice_angstrom": [[12.32, 0.0, 0.0], [0.0, 12.32, 0.0], [0.0, 0.0, 12.32]], "sites_fractional": [["O", 0.2404, 0.6928, 0.8863], ["Ba", 0.3195, 0.1581, 0.2537], ["Si", 0.8862, 0.1129, 0.5447], ["Si", 0.4721, 0.3083, 0.3814], ["Ba", 0.9246, 0.1233, 0.0152], ["Si", 0.2802, 0.6786, 0.5135], ["O", 0.1096, 0.1648, 0.1293], ["O", 0.1544, 0.4918, 0.8707], ["Ba", 0.5164, 0.7443, 0.3896], ["O", 0.8282, 0.7572, 0.0501], ["Ba", 0.1058, 0.3752, 0.07], ["Ba", 0.1036, 0.8522, 0.4175], ["Ba", 0.256, 0.5331, 0.2858], ["N", 0.7779, 0.0238, 0.5039], ["O", 0.9428, 0.5223, 0.6383], ["Ba", 0.8741, 0.3505, 0.2909], ["O", 0.4993, 0.9471, 0.2822], ["Ba", 0.3778, 0.7862, 0.7362], ["Si", 0.8484, 0.3774, 0.9824], ["O", 0.3749, 0.3644, 0.3077], ["O", 0.9592, 0.3113, 0.9405], ["O", 0.888, 0.8396, 0.3964], ["N", 0.3716, 0.5041, 0.8884], ["Si", 0.484, 0.0307, 0.7118], ["Ba", 0.8214, 0.8958, 0.2059], ["N", 0.7558, 0.3601, 0.8735], ["Ba", 0.2899, 0.8698, 0.2185], ["Ba", 0.2752, 0.1032, 0.5555], ["Ba", 0.7054, 0.5857, 0.143], ["N", 0.0655, 0.4397, 0.2968], ["O", 0.5232, 0.9403, 0.8048], ["Si", 0.1997, 0.1332, 0.0334], ["O", 0.9105, 0.2203, 0.4662], ["Ba", 0.5913, 0.7808, 0.9504], ["Ba", 0.0898, 0.4056, 0.4966], ["O", 0.2445, 0.5511, 0.5143], ["Ba", 0.7474, 0.9631, 0.7268], ["O", 0.629, 0.9853, 0.1028], ["N", 0.8744, 0.1508, 0.6788], ["Ba", 0.9828, 0.336, 0.743], ["Si", 0.2531, 0.5648, 0.9271], ["O", 0.2195, 0.0181, 0.3642], ["O", 0.0907, 0.8233, 0.1746], ["O", 0.2015, 0.754, 0.5893], ["Si", 0.8719, 0.8047, 0.9331], ["Ba", 0.8353, 0.6403, 0.5025], ["O", 0.2678, 0.0247, 0.0766], ["O", 0.4037, 0.6877, 0.5614], ["N", 0.5921, 0.5061, 0.9715], ["Si", 0.8725, 0.9191, 0.5038], ["Si", 0.5503, 0.9006, 0.1682], ["Ba", 0.0136, 0.6348, 0.0983], ["O", 0.5287, 0.6367, 0.7952], ["Ba", 0.2922, 0.2958, 0.8149], ["Ba", 0.0241, 0.1106, 0.3176], ["O", 0.4104, 0.2275, 0.4699], ["O", 0.5659, 0.2789, 0.9772], ["O", 0.4392, 0.9659, 0.6046], ["O", 0.4528, 0.8718, 0.0823], ["N", 0.9861, 0.0064, 0.5228], ["O", 0.8104, 0.3083, 0.0905], ["O", 0.8538, 0.8298, 0.6019], ["O", 0.5516, 0.412, 0.7951], ["Ba", 0.6972, 0.2742, 0.6658], ["Ba", 0.5726, 0.0659, 0.4519], ["O", 0.7692, 0.792, 0.8505], ["Ba", 0.4646, 0.4974, 0.604], ["Ba", 0.7998, 0.5787, 0.8281], ["Ba", 0.4526, 0.0763, 0.9701], ["N", 0.2896, 0.2375, 0.02], ["Ba", 0.1299, 0.8729, 0.982], ["O", 0.7443, 0.4995, 0.3423], ["O", 0.6274, 0.5935, 0.4932], ["O", 0.2859, 0.7243, 0.3879], ["Ba", 0.6721, 0.1787, 0.1571], ["O", 0.5301, 0.2206, 0.2966], ["O", 0.1297, 0.0911, 0.927], ["Ba", 0.0492, 0.0516, 0.7325], ["O", 0.858, 0.094, 0.2063], ["O", 0.2387, 0.5542, 0.062], ["N", 0.5634, 0.3899, 0.4446], ["Si", 0.6193, 0.5045, 0.3907], ["N", 0.8734, 0.5077, 0.0138], ["Ba", 0.0839, 0.644, 0.7345], ["O", 0.9161, 0.9294, 0.9369], ["O", 0.5439, 0.5605, 0.2953], ["Ba", 0.4256, 0.4012, 0.09], ["O", 0.3871, 0.1045, 0.7637], ["O", 0.9741, 0.7284, 0.894], ["Si", 0.6261, 0.3787, 0.9134], ["O", 0.5886, 0.1038, 0.6759], ["O", 0.1486, 0.2275, 0.6714], ["Si", 0.5024, 0.5277, 0.8653], ["O", 0.6204, 0.7902, 0.1943]]}, "structure_after_r2scan": {"lattice_angstrom": [[13.043, 0.2, 0.189], [0.2, 11.681, -0.546], [0.189, -0.546, 12.087]], "sites_fractional": [["O", 0.2271, 0.6979, 0.888], ["Ba", 0.2715, 0.1959, 0.2519], ["Si", 0.8926, 0.0812, 0.5085], ["Si", 0.4514, 0.3131, 0.4017], ["Ba", 0.9123, 0.1281, 0.9879], ["Si", 0.2647, 0.7382, 0.5392], ["O", 0.0986, 0.1484, 0.0912], ["O", 0.1608, 0.4835, 0.8635], ["Ba", 0.5051, 0.7625, 0.4463], ["O", 0.9109, 0.8761, 0.0309], ["Ba", 0.1161, 0.3822, 0.0779], ["Ba", 0.086, 0.7936, 0.3793], ["Ba", 0.2648, 0.5113, 0.3544], ["N", 0.7844, 0.9965, 0.4662], ["O", 0.9487, 0.489, 0.6593], ["Ba", 0.9044, 0.3122, 0.2619], ["O", 0.4753, 0.9132, 0.313], ["Ba", 0.3729, 0.8082, 0.7749], ["Si", 0.8249, 0.42, 0.0022], ["O", 0.3709, 0.3992, 0.4793], ["O", 0.9386, 0.3492, 0.9848], ["O", 0.8798, 0.7807, 0.3596], ["N", 0.3689, 0.5094, 0.8764], ["Si", 0.5075, 0.0225, 0.7081], ["Ba", 0.7948, 0.9269, 0.2171], ["N", 0.7496, 0.3742, 0.8883], ["Ba", 0.2989, 0.8661, 0.2037], ["Ba", 0.3011, 0.0406, 0.5187], ["Ba", 0.6905, 0.5801, 0.1861], ["N", 0.1288, 0.3681, 0.3027], ["O", 0.5459, 0.9426, 0.8068], ["Si", 0.1999, 0.1303, 0.0013], ["O", 0.931, 0.1698, 0.4164], ["Ba", 0.6044, 0.7803, 0.9595], ["Ba", 0.0657, 0.3099, 0.5018], ["O", 0.1736, 0.6454, 0.5184], ["Ba", 0.7585, 0.964, 0.7084], ["O", 0.612, 0.0318, 0.2091], ["N", 0.8871, 0.1531, 0.6394], ["Ba", 0.9828, 0.3167, 0.7694], ["Si", 0.2508, 0.5653, 0.9223], ["O", 0.2081, 0.0197, 0.338], ["O", 0.1024, 0.8294, 0.1728], ["O", 0.2222, 0.8453, 0.6272], ["Si", 0.8927, 0.8424, 0.8988], ["Ba", 0.8533, 0.5859, 0.5005], ["O", 0.2649, 0.0143, 0.0372], ["O", 0.3674, 0.6814, 0.5906], ["N", 0.5691, 0.5226, 0.9911], ["Si", 0.8634, 0.8744, 0.4712], ["Si", 0.546, 0.9152, 0.2004], ["Ba", 0.0025, 0.6612, 0.0603], ["O", 0.522, 0.645, 0.8078], ["Ba", 0.2846, 0.2768, 0.7877], ["Ba", 0.0359, 0.0379, 0.2588], ["O", 0.4144, 0.1818, 0.4133], ["O", 0.5704, 0.2854, 0.9911], ["O", 0.4825, 0.9392, 0.5952], ["O", 0.4762, 0.9094, 0.0899], ["N", 0.9752, 0.9527, 0.4923], ["O", 0.7704, 0.375, 0.114], ["O", 0.8286, 0.7946, 0.5714], ["O", 0.556, 0.4106, 0.8068], ["Ba", 0.7093, 0.2864, 0.6634], ["Ba", 0.5876, 0.075, 0.4472], ["O", 0.7748, 0.8164, 0.8688], ["Ba", 0.4802, 0.5019, 0.6191], ["Ba", 0.797, 0.5895, 0.8096], ["Ba", 0.4543, 0.0928, 0.9737], ["N", 0.2786, 0.2437, 0.0101], ["Ba", 0.1216, 0.8843, 0.9668], ["O", 0.752, 0.4351, 0.3538], ["O", 0.6887, 0.4821, 0.5639], ["O", 0.2981, 0.7775, 0.4169], ["Ba", 0.6464, 0.2452, 0.1955], ["O", 0.4336, 0.3397, 0.2708], ["O", 0.1452, 0.0978, 0.8819], ["Ba", 0.0668, 0.017, 0.6859], ["O", 0.8399, 0.1278, 0.1735], ["O", 0.2359, 0.5602, 0.0581], ["N", 0.5786, 0.3249, 0.4368], ["Si", 0.6487, 0.4475, 0.4357], ["N", 0.8344, 0.5651, 0.0194], ["Ba", 0.0961, 0.6242, 0.7192], ["O", 0.9315, 0.9503, 0.834], ["O", 0.5809, 0.5592, 0.4016], ["Ba", 0.4007, 0.4177, 0.0808], ["O", 0.4012, 0.0883, 0.7566], ["O", 0.9665, 0.728, 0.8617], ["Si", 0.6221, 0.3895, 0.9281], ["O", 0.5978, 0.1075, 0.6742], ["O", 0.1592, 0.2048, 0.639], ["Si", 0.4953, 0.5336, 0.8753], ["O", 0.6271, 0.803, 0.1862]]}, "run_times": ["r²SCAN and HSE06 on the channel's crystal in our DFT code (4 atoms): 11 s on 16 vCPUs (Intel Xeon).", "melt, quench and vibrations of the glass with PET-MAD, 6 runs (94 atoms): 1,918 to 2,191 s each on 4 vCPUs (AMD EPYC).", "r²SCAN relaxation of the glass in our DFT code, 6 runs (94 atoms): 501 to 1,686 s each on 16 vCPUs (AMD EPYC, Intel Xeon).", "levels of the glass in our DFT code, once with HSE06 and twice with dielectric-dependent PBE0, 6 runs (94 atoms): 224 to 385 s each on 16 vCPUs (AMD EPYC, Intel Xeon).", "melt and quench of the insulator on the channel with PET-MAD, 10 runs (285 atoms): 849 to 1,461 s each on 16 vCPUs (AMD EPYC, Intel Xeon).", "r²SCAN relaxation of the stack in our DFT code, 10 runs (375 atoms): 665 to 3,105 s each on 16 vCPUs (AMD EPYC, Intel Xeon)."]}